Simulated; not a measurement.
{"material": "amorphous Y₅₀Ta₃₄Al₁₆ oxide", "family": "amorphous high-κ oxides", "design": {"base": "Y", "second": "Ta", "second_percent": 34, "third": "Al", "third_percent": 16, "fourth": null, "fourth_percent": 0, "nitrogen": 0}, "nominal_atomic_percent": {"Al": 5.63, "O": 64.79, "Ta": 11.97, "Y": 17.61}, "method": "One cell of this glass, which learned potentials quenched from the melt and DFT then relaxed. One cell's values scatter about the glass's. Springs kept the hot anions from pairing. So fast a quench leaves more disorder than a real glass has, and the composition may really crystallise or unmix. VASP then calculated the cells in r²SCAN+rVV10 at one k-point, without spin. A cell counts as relaxed if no force is over 0.15 eV/Å. A learned potential proposes how the ions follow a strain or a field, and directions in which it slides are pinned. That can leave one cell's modulus a fifth too high. The moduli are Voigt's averages, an upper bound. Neighbours are counted within 1.32 times the cation's usual distance to its three nearest anions, and their means are over the cations. The mean bond length averages each kind of bond's median. The formation energy is from the elements' crystals and molecules, whose runs had their own cutoff and k-meshes, with no correction. The electrons' responses are plain r²SCAN's. The spectrum is of independent electrons on a finer mesh, with the empty bands raised by HSE06's shift. Tauc's line is fitted where α is 30,000 to 200,000 per cm, and no gap is given where it ends well below the cells' lowest transitions. The index is at 633 nm, from ε∞ in a finite field, with that spectrum's dispersion.", "check_against_measurements": {"summary": "Against measurements on dense films and bulk glasses of oxides and oxynitrides, this method's mean error, and its root-mean-square error in a change, were: density 1% low and 5% (45 cases); Young's modulus 18% low and 21% (29 cases); index 1% high and 3% (34 cases); dielectric constant κ 3% low and 37% (76 cases); Tauc gap 13% low and 23% (31 cases, and 1 with no value). Over amorphous materials of all sorts, they were 1% high and 2% for 50 bond lengths, and 1% high and 13% for 53 coordination numbers. No formation energy or thermal conductivity was compared.", "properties": {"density": {"bar": "met", "least_change_taken_as_resolved": "12%"}, "Young's modulus": {"bar": "missed, with an error in a change of 21% (23% among films), against a bar of 11% and 64% for predicting no change", "least_change_taken_as_resolved": "26%"}, "refractive index": {"bar": "missed, with an error in a change of 4.1% among films, against a bar of 3.5% and 19% for predicting no change", "least_change_taken_as_resolved": "7%"}, "dielectric constant κ": {"bar": "missed, with an error in a change of 37% (45% among films), against a bar of 15% and 90% for predicting no change", "least_change_taken_as_resolved": "57%"}, "Tauc gap": {"bar": "missed, with an error in a change of 23%, against a bar of 9% and 39% for predicting no change", "least_change_taken_as_resolved": "26%"}, "mean bond length": {"bar": "missed, with an error in a change of 2.7% among films, against a bar of 2% and 22% for predicting no change", "least_change_taken_as_resolved": "4%"}, "mean coordination number": {"bar": "missed, with an error in a change of 13% (15% among films), against a bar of 10% and 69% for predicting no change", "least_change_taken_as_resolved": "17%"}}}, "atoms_in_the_cell": {"Al": 5, "O": 63, "Ta": 12, "Y": 17}, "density_g_per_cm3": 6.105, "youngs_modulus_gpa": 89.456, "mean_coordination": 5.971, "mean_bond_length_angstrom": 2.151, "formation_energy_ev_per_atom": -3.468, "bulk_modulus_gpa": 81.448, "shear_modulus_gpa": 33.963, "failures": [], "structure_from_the_learned_potential": {"cubic_cell_side_angstrom": 10.995, "positions_angstrom": {"Al": [[9.27, 10.361, 1.232], [1.446, 8.253, 5.653], [10.351, 8.839, 10.386], [2.61, 5.581, 4.374], [8.302, 6.282, 3.772]], "O": [[9.49, 0.83, 2.074], [2.702, 6.691, 2.915], [8.949, 4.636, 4.179], [9.955, 8.442, 8.589], [1.368, 9.184, 4.135], [9.275, 0.069, 7.774], [6.847, 0.211, 4.189], [9.479, 10.657, 4.511], [3.235, 1.098, 10.939], [7.286, 7.921, 0.365], [4.396, 10.119, 4.564], [6.228, 2.898, 4.146], [7.223, 6.034, 2.382], [7.499, 2.972, 1.84], [7.276, 9.628, 6.216], [10.59, 2.444, 3.739], [9.869, 7.139, 10.797], [3.712, 9.823, 9.836], [8.151, 9.507, 2.328], [4.412, 1.421, 5.4], [4.996, 5.541, 7.689], [4.664, 10.328, 7.332], [0.535, 6.11, 8.7], [10.198, 4.889, 6.77], [1.416, 6.248, 0.776], [2.416, 8.748, 1.076], [2.623, 6.981, 5.479], [5.574, 10.531, 1.531], [9.713, 6.505, 2.454], [2.447, 3.982, 9.671], [4.362, 2.833, 8.281], [4.246, 2.687, 1.901], [5.104, 7.743, 6.096], [8.986, 2.629, 9.926], [8.802, 7.788, 4.539], [7.072, 5.853, 5.264], [4.742, 7.787, 1.762], [8.315, 6.411, 7.414], [6.351, 8.502, 3.624], [0.831, 9.833, 9.817], [1.309, 0.436, 1.246], [8.965, 2.699, 5.966], [9.499, 4.609, 0.655], [2.574, 0.875, 8.081], [10.932, 7.548, 6.089], [2.008, 9.293, 6.964], [7.234, 5.266, 10.69], [1.239, 3.393, 1.246], [6.115, 2.878, 10.286], [0.448, 2.433, 8.063], [7.078, 3.985, 7.264], [3.653, 6.907, 9.988], [0.778, 0.85, 5.712], [2.482, 3.474, 6.461], [4.233, 4.889, 4.4], [6.844, 0.312, 9.137], [8.999, 9.987, 10.547], [6.439, 1.456, 6.755], [6.219, 7.95, 8.41], [1.104, 4.734, 4.244], [10.703, 9.272, 1.247], [4.308, 5.181, 0.917], [2.547, 1.241, 3.258]], "Ta": [[2.502, 2.042, 1.511], [7.757, 3.415, 0.042], [8.443, 4.555, 6.118], [8.46, 6.379, 0.795], [6.331, 8.876, 1.74], [10.239, 6.815, 7.607], [5.822, 10.93, 5.965], [8.08, 9.484, 4.394], [3.306, 6.756, 0.841], [2.342, 2.768, 8.171], [6.298, 6.675, 7.012], [2.25, 10.245, 10.982]], "Y": [[2.766, 0.082, 5.762], [7.886, 9.548, 8.678], [5.053, 3.417, 6.085], [8.343, 1.939, 3.741], [0.323, 3.096, 5.729], [0.347, 0.017, 7.791], [0.305, 0.357, 3.407], [10.686, 4.303, 2.675], [0.503, 4.829, 10.419], [0.668, 7.778, 2.422], [4.967, 1.043, 3.23], [4.725, 4.594, 9.711], [3.875, 8.362, 8.166], [4.216, 8.005, 4.096], [5.599, 4.385, 2.707], [4.821, 0.826, 9.249], [8.156, 1.833, 8.062]]}}, "structure_relaxed_by_dft": {"cubic_cell_side_angstrom": 10.949, "positions_angstrom": {"Al": [[9.235, 10.37, 1.179], [1.439, 8.219, 5.641], [10.337, 8.796, 10.34], [2.592, 5.575, 4.413], [8.293, 6.327, 3.737]], "O": [[9.488, 0.898, 2.0], [2.675, 6.687, 2.968], [8.96, 4.68, 4.171], [10.001, 8.451, 8.51], [1.332, 9.185, 4.152], [9.221, 0.05, 7.681], [6.791, 0.241, 4.179], [9.406, 10.729, 4.451], [3.227, 1.087, 10.827], [7.27, 7.905, 0.323], [4.393, 10.042, 4.56], [6.191, 2.911, 4.167], [7.203, 6.037, 2.351], [7.426, 2.948, 1.842], [7.259, 9.596, 6.165], [10.518, 2.47, 3.761], [9.843, 7.078, 10.67], [3.748, 9.719, 9.774], [8.065, 9.592, 2.276], [4.377, 1.39, 5.371], [4.743, 5.656, 7.766], [4.639, 10.206, 7.287], [0.638, 6.088, 8.661], [10.152, 4.854, 6.784], [1.36, 6.148, 0.875], [2.406, 8.662, 1.098], [2.646, 6.972, 5.524], [5.432, 10.465, 1.499], [9.671, 6.49, 2.386], [2.416, 3.919, 9.682], [4.324, 2.828, 8.257], [4.266, 2.66, 1.859], [5.165, 7.645, 6.082], [9.006, 2.606, 9.869], [8.911, 7.847, 4.406], [7.132, 5.967, 5.194], [4.753, 7.688, 1.782], [8.328, 6.421, 7.405], [6.38, 8.472, 3.591], [0.867, 9.765, 9.791], [1.362, 0.391, 1.246], [8.792, 2.734, 5.987], [9.446, 4.568, 0.653], [2.564, 0.843, 8.026], [10.903, 7.44, 6.021], [1.958, 9.244, 6.966], [7.203, 5.218, 10.626], [1.21, 3.341, 1.235], [6.16, 2.836, 10.155], [0.427, 2.414, 8.039], [6.835, 4.306, 7.14], [3.563, 6.867, 10.005], [0.762, 0.848, 5.688], [2.462, 3.474, 6.444], [4.222, 4.903, 4.396], [6.827, 0.214, 9.102], [8.999, 9.962, 10.452], [6.331, 1.492, 6.815], [6.223, 7.829, 8.415], [1.092, 4.73, 4.27], [10.622, 9.219, 1.249], [4.275, 5.124, 0.945], [2.542, 1.264, 3.237]], "Ta": [[2.511, 2.022, 1.459], [7.76, 3.369, 0.042], [8.405, 4.605, 6.064], [8.42, 6.355, 0.756], [6.291, 8.848, 1.698], [10.259, 6.779, 7.594], [5.779, 10.894, 5.954], [8.054, 9.486, 4.351], [3.251, 6.701, 0.9], [2.321, 2.738, 8.155], [6.274, 6.513, 7.054], [2.309, 10.159, 10.925]], "Y": [[2.733, 0.042, 5.733], [7.874, 9.427, 8.595], [4.942, 3.399, 6.051], [8.301, 1.934, 3.725], [0.31, 3.082, 5.738], [0.345, 10.912, 7.773], [0.311, 0.392, 3.377], [10.682, 4.307, 2.657], [0.484, 4.795, 10.377], [0.639, 7.768, 2.47], [4.924, 1.029, 3.208], [4.676, 4.56, 9.705], [3.867, 8.167, 8.099], [4.287, 7.913, 4.118], [5.591, 4.379, 2.702], [4.808, 0.77, 9.15], [8.109, 1.762, 8.072]]}}, "run_times": ["melt and quench on the learned potential PET-MAD-S 1.6 (with VASP's single points, to correct its pressure), 6 runs (97 to 102 atoms): 6,660 to 12,443 s each on 4 vCPUs (AMD EPYC).", "r²SCAN+rVV10 relaxation in VASP, 6 runs (97 to 102 atoms): 446 to 1,040 s each on 16 vCPUs (AMD EPYC, Intel Xeon).", "r²SCAN response to a field in VASP, 4 runs (97 to 102 atoms): 1,659 to 3,430 s each on 16 vCPUs (AMD EPYC).", "r²SCAN+rVV10 force constants in VASP, 4 runs (97 to 102 atoms): 491 to 987 s each on 16 vCPUs (AMD EPYC).", "r²SCAN+rVV10 elastic constants in VASP, 6 runs (97 to 102 atoms): 1,008 to 1,594 s each on 16 vCPUs (AMD EPYC, Intel Xeon).", "HSE06 levels in VASP, 4 runs (97 to 102 atoms): 348 to 423 s each on 16 vCPUs (AMD EPYC).", "r²SCAN optical spectrum in VASP, 4 runs (97 to 102 atoms): 720 to 1,250 s each on 16 vCPUs (AMD EPYC)."]}